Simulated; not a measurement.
{"formula": "C13H10CrO5", "space_group": "P-1", "property": "relaxed structure and formation energy", "method": {"name": "r²SCAN+rVV10", "program": "dft", "known_error": "On molecular and organic crystals with hydrogen in our tests, none with a Hubbard U, it put 14 formation energies 0.1 eV per atom below their measured enthalpies, and made volumes 5% too small, on average. Its competing phases and elements may have used any of our builds. Put on one zero, their energies agreed within 0.13 meV per atom in nine of ten, but about one magnetic run in fifty ended in another state."}, "notes": ["The hull is built from a list of measured and predicted phases of these elements, in the same method. Most of those were relaxed by a learned potential and then loosely by DFT, which in a few left the potential's cell as it was.", "In our tests the cohesive energies of 22 transition metals missed by 0.4 eV per atom on average, and a compound carries its elements' errors in proportion.", "The formation energy leaves out zero-point energy, which matters with so much hydrogen.", "The cohesive energy is relative to free atoms, and not to free molecules.", "An organic compound can lie far above the hull and still keep, since its bonds change only over high barriers.", "The groups are judged by their atoms' distances, and leave out bonds to metals.", "A label such as H1 counts that element's sites, in the structure's order.", "Our list of phases has no other structure of this formula, so none was compared.", "In a crystal of molecules, the gap in r²SCAN+rVV10 was typically 35 to 45% narrower than by G₀W₀ in our tests."], "structure": {"cell": {"a": 6.779, "b": 8.75, "c": 10.424, "alpha": 98.35, "beta": 102.56, "gamma": 103.2}, "sites": [["Cr", "2i", 0.2133, 0.3854, 0.2408], ["H", "2i", 0.0028, 0.1843, 0.5972], ["H", "2i", 0.0359, 0.262, 0.945], ["H", "2i", 0.0957, 0.9453, 0.6508], ["H", "2i", 0.2086, 0.8498, 0.3151], ["H", "2i", 0.3519, 0.7484, 0.569], ["H", "2i", 0.3723, 0.67, 0.7712], ["H", "2i", 0.4461, 0.9181, 0.0716], ["H", "2i", 0.422, 0.3719, 0.013], ["H", "2i", 0.4251, 0.1549, 0.4809], ["H", "2i", 0.5371, 0.0425, 0.377], ["C", "2i", 0.0025, 0.5249, 0.8052], ["C", "2i", 0.0226, 0.1525, 0.1176], ["C", "2i", 0.0346, 0.0217, 0.3192], ["C", "2i", 0.0849, 0.8902, 0.3486], ["C", "2i", 0.1271, 0.2406, 0.0356], ["C", "2i", 0.1398, 0.1206, 0.2376], ["C", "2i", 0.2026, 0.4217, 0.4158], ["C", "2i", 0.2096, 0.9062, 0.928], ["C", "2i", 0.3443, 0.3018, 0.0741], ["C", "2i", 0.3639, 0.184, 0.2754], ["C", "2i", 0.3958, 0.5843, 0.2672], ["C", "2i", 0.4606, 0.2757, 0.1949], ["C", "2i", 0.5006, 0.1574, 0.399], ["O", "2i", 0.1417, 0.4701, 0.8368], ["O", "2i", 0.1959, 0.4403, 0.5269], ["O", "2i", 0.2903, 0.863, 0.0391], ["O", "2i", 0.3159, 0.9897, 0.869], ["O", "2i", 0.5071, 0.7099, 0.2783]], "relaxed_in": "r²SCAN+rVV10", "before_relaxation": {"source": "a measured one from the Crystallography Open Database", "space_group": "P-1", "cell": {"a": 6.966, "b": 8.993, "c": 10.932, "alpha": 96.03, "beta": 104.12, "gamma": 104.84}, "sites": [["Cr", "2i", 0.2091, 0.3759, 0.2341], ["H", "2i", 0.011, 0.183, 0.607], ["H", "2i", 0.038, 0.252, 0.949], ["H", "2i", 0.077, 0.944, 0.644], ["H", "2i", 0.189, 0.853, 0.304], ["H", "2i", 0.354, 0.758, 0.581], ["H", "2i", 0.381, 0.67, 0.769], ["H", "2i", 0.406, 0.905, 0.066], ["H", "2i", 0.42, 0.369, 0.022], ["H", "2i", 0.428, 0.187, 0.476], ["H", "2i", 0.499, 0.044, 0.389], ["C", "2i", 0.0043, 0.5378, 0.8169], ["C", "2i", 0.0225, 0.1492, 0.119], ["C", "2i", 0.0336, 0.0198, 0.3159], ["C", "2i", 0.0735, 0.8887, 0.3388], ["C", "2i", 0.126, 0.2364, 0.0402], ["C", "2i", 0.1382, 0.12, 0.236], ["C", "2i", 0.1933, 0.408, 0.4003], ["C", "2i", 0.2076, 0.9106, 0.9277], ["C", "2i", 0.341, 0.301, 0.0807], ["C", "2i", 0.3577, 0.186, 0.2757], ["C", "2i", 0.3914, 0.5759, 0.2625], ["C", "2i", 0.4539, 0.2767, 0.199], ["C", "2i", 0.4923, 0.163, 0.3986], ["O", "2i", 0.1391, 0.4859, 0.8492], ["O", "2i", 0.183, 0.4256, 0.5042], ["O", "2i", 0.2868, 0.8738, 0.0373], ["O", "2i", 0.3125, 0.9882, 0.8683], ["O", "2i", 0.4991, 0.6987, 0.277]]}}, "values": {"formation_energy_eV_per_atom": -0.328, "energy_above_hull_meV_per_atom": 311, "cohesive_energy_eV_per_atom": 5.21, "band_gap_eV": 2.36, "gap_is_direct": false, "least_direct_gap_eV": 2.38, "density_g_per_cm3": 1.72, "volume_Å3_per_atom": 9.91, "magnetic_order": "none", "covalent_groups_of_non_metals_per_formula_unit": {"C10H10O2": 1, "CO": 3}, "dimensions_of_bonding": 0, "is_polar": false, "nearest_neighbours_Å": {"H–O": 1.01, "H–C": 1.08, "C–O": 1.16, "C–C": 1.33, "Cr–C": 1.82}, "neighbours": {"Cr": "9 C (3 at 1.82 to 1.83 and 6 at 2.19 to 2.26 Å)", "H1, H2, H3, H4, H5, H6, H8, H9 and H10": "1 C at 1.08 to 1.09 Å", "H7": "1 O at 1.01 Å, facing 1 O at 1.57 Å (O–H···O 176°)", "C1, C7 and C11": "1 O at 1.16 Å and 1 Cr at 1.82 to 1.83 Å (O–C–Cr 177 to 179°)", "C2, C6 and C10": "3 C at 1.40 to 1.50 Å and 1 Cr at 2.19 to 2.26 Å", "C3": "1 H at 1.08 Å and 2 C at 1.33 and 1.48 Å (C–C–C 123°)", "C4": "2 H at 1.08 Å (117° apart) and 1 C at 1.33 Å", "C5, C9 and C12": "1 H at 1.08 Å, 2 C at 1.39 to 1.43 Å (C–C–C 119 to 122°) and 1 Cr at 2.20 to 2.22 Å", "C8": "2 O at 1.23 and 1.31 Å (123° apart) and 1 C at 1.48 Å", "C13": "3 H at 1.09 Å and 1 C at 1.50 Å", "O1, O2, O4 and O5": "1 C at 1.16 to 1.23 Å", "O3": "1 H at 1.01 Å and 1 C at 1.31 Å"}, "lowest_mixture_of_other_formulas": [{"formula": "C", "share_of_atoms": 0.422}, {"formula": "Cr(OH)3", "space_group": "R-3", "share_of_atoms": 0.241, "formation_energy_eV_per_atom": -1.597, "structure_is_by_analogy": true}, {"formula": "H2O", "space_group": "R-3", "share_of_atoms": 0.207, "formation_energy_eV_per_atom": -1.067, "structure_is_from": "the Materials Project"}, {"formula": "CH4", "space_group": "I-43m", "share_of_atoms": 0.129, "formation_energy_eV_per_atom": -0.258, "structure_is_from": "the Materials Project"}], "energy_above_that_mixture_meV_per_atom": 311}, "measured": ["Measured at 293 K: a = 6.966 Å, b = 8.993 Å, c = 10.932 Å, α = 96.03°, β = 104.12° and γ = 104.84° (Lamiot et al., Acta Crystallographica C, 1996; COD 2004657). The relaxed volume is 9.0% smaller. In the measured cell, the relaxed fractional coordinates put every atom but H within 0.26 Å of its measured place, and every H within 0.33 Å. A measured place of H is often rough, above all where it was found with X-rays, which hardly see H and put it too near the atom that it is bonded to."], "notes_on_the_results": {"notes": ["DFT reaches this structure both by itself and after a learned potential has taken the relaxation's first steps. No distortion of lower symmetry was looked for, except any that an order of spins or orbitals brings, so the crystal may be unstable against one.", "Its volume ends 9% smaller than in the measured structure from which it began. The calculation leaves out thermal and zero-point expansion.", "The strongest bonds, judged by their lengths, form separate CrH₁₀C₁₃O₅ groups, and the shortest contact between those is H–O at 1.57 Å. Between atoms other than H it is O–O at 2.58 Å.", "The formation energy is relative to antiferromagnetic bcc Cr, H₂ molecules, graphite and O₂ molecules.", "No moments survive from a start with parallel spins.", "The band gap is indirect, from the zone-boundary point k = (0.5, 0, −0.5) to the zone-boundary point k = (0.5, 0, 0). The least direct gap lies at the zone-boundary point k = (0.5, 0, 0). Here k is in the reciprocal axes of the conventional cell."]}, "run_times": {"relaxation_and_ground_state": ["The learned potential PET-OMat, first guess at the structure, which DFT may not use (58 atoms): 23 s on 4 vCPUs (Intel Xeon).", "r²SCAN+rVV10 single point, 2 runs (58 atoms, 18 k-points, spin-polarised): 11 to 16 s each on 16 vCPUs (AMD EPYC).", "r²SCAN+rVV10 relaxation, 5 runs (58 atoms): from 7 s (12 k-points, 2 steps) to 31 s (12 k-points, 16 steps) on 16 vCPUs, summing to 1.7 min.", "r²SCAN+rVV10 single point with band energies, 3 runs (58 atoms, 16 k-points): from 10 s (bands at 15 k-points) to 26 s (bands at 78 k-points) on 16 vCPUs (AMD EPYC), summing to 51 s.", "Together these used 50 vCPU-minutes."]}}